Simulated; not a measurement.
{"material": "amorphous SiO₂/largely crystalline HfO₂ with an oxide layer of 75% Ba and 25% Nb", "family": "dipole layers between amorphous silica and largely crystalline hafnia", "design": {"dopant": "Nb", "codopant": "Ba", "share": 75}, "added_cations_1e14_per_cm2": {"Ba": 5.44, "Nb": 1.81}, "method": "Learned potentials made this structure. NEP89 quenched the two films, and PET-MAD relaxed them, and then, with every mass set to 25 u, melted the middle of the stack at 5000 K, held it at 3200 K for 4.5 ps, cooled it to 1400 K in 9 ps and then to 100 K, and relaxed it. r²SCAN at 500 eV (PAW, Γ point, dipole correction) then relaxed it for up to 12 steps, towards 0.12 eV/Å. Atoms tagged 0 stayed where the potentials put them, and those tagged 2 moved as one body. The undoped stacks' and crystalline oxides' values were calculated beforehand in the DFT code, with the same PAW files. A threshold shift is the vacuum step of a blank, which is the same stack with a layer of HfO₂, less this stack's.", "check_against_measurements": "This method missed its check: for six elements, differences between mean shifts were 0.32 V off, where 0.25 was allowed and predicting no change gives 0.44. That supports a large change's direction, and not its size. The other quantities are unchecked. No measured shift was compared for Ba. No measured shift was compared for Nb.", "limits": "There is no silicon channel, gate metal or fixed charge, and the layer was put at the interface by hand. The potentials have no explicit long-range electrostatics. PET-MAD's energies favour large dipoles more than r²SCAN's do, so it probably exaggerates differences between layers. The slab's free faces can set its gap. The melt's height is fixed by an assumed volume for each oxide, which the added thickness mostly repeats.", "note": "This is one small glass. Its step scatters from glass to glass by 0.6 to 1.2 V, depending on the layer, so only the mean of many is a prediction. A state's shares are as the DFT code divides it among the atoms, and another division would give other shares.", "zero_of_the_shifts": "The blank only adds HfO₂ to HfO₂, which should shift nothing, yet its vacuum step lies 0.26 ± 0.05 V from that of the stack with no layer, for an unknown cause. So the zero of these shifts is unsure by about that much, and those from the blank were mostly more negative than the measured ones.", "threshold_shift_of_all_cells_V": {"mean": -1.18, "standard_error": 0.075, "cells": 127, "mean_from_the_stack_with_no_layer": -0.92}, "r2SCAN": {"vacuum_step_hafnia_less_silica_eV": 0.882, "slab_gap_eV": 2.8, "highest_filled_state_shares": {"O": 0.96, "Si": 0.0, "Hf": 0.04, "Nb": 0.0, "Ba": 0.0}, "lowest_empty_state_shares": {"O": 0.32, "Si": 0.01, "Hf": 0.03, "Nb": 0.62, "Ba": 0.02}, "threshold_shift_V": -1.85, "largest_force_left_eV_per_angstrom": 0.11, "dopants": {"Ba": {"effective_coordination_number": 5.11, "oxygen_bond_angstrom": 2.67, "share_of_its_oxygens_on_Si": 0.41, "share_of_its_oxygens_on_Hf": 0.52}, "Nb": {"effective_coordination_number": 4.43, "oxygen_bond_angstrom": 1.903, "share_of_its_oxygens_on_Si": 0.2, "share_of_its_oxygens_on_Hf": 0.6}}, "Si_O_Si_bridges": 44, "oxygens_on_one_Si": 8, "O_O_bonds": 0}, "structure_from_the_learned_potentials": {"cell_angstrom": [10.5, 10.5, 30.0], "elements": "O O O Si O O Si O O Si Si Si O O Si Si O Si O Si O Si Si Si O O Si O Si O O O Si Si O O Si O O Si O O Si O O O O O O O O O O Si O Si Si O O Si O O O O O O O O Si O O O O Hf Hf O O O O O O O O Hf Hf O O Hf O O O Hf O O O O Hf Hf O O O O Hf O Hf O O O Hf O Hf Hf O O O O O Hf Hf Hf O O O Hf Hf O O Hf O Hf O O O Hf O Hf O O O O Hf O Hf O O Nb Ba Ba Ba O O O Nb O Ba O Ba O O O Ba O O", "tags": "0110111100111100010000100000110111010111101111010000110011100111100010102121122122212112121111111122221112222122121112211221221112222211211222111111111111111111111", "positions_angstrom": [[9.99, 1.163, 5.433], [6.28, 1.113, 10.904], [3.032, 4.318, 13.847], [6.334, 0.602, 7.223], [10.149, 8.3, 9.427], [10.014, 5.743, 12.619], [9.269, 2.991, 10.481], [1.726, 6.768, 13.568], [8.33, 4.993, 7.926], [7.31, 4.896, 9.19], [1.184, 2.773, 8.803], [5.544, 7.543, 9.857], [8.659, 10.077, 10.669], [0.957, 0.404, 11.314], [10.016, 8.405, 7.814], [2.273, 7.023, 7.043], [2.165, 5.665, 6.145], [7.092, 8.24, 12.225], [5.89, 4.426, 8.509], [10.462, 2.546, 6.222], [2.137, 4.033, 8.215], [7.879, 7.685, 6.0], [3.084, 2.734, 13.464], [8.198, 4.75, 6.309], [9.816, 9.944, 7.313], [5.176, 10.099, 6.671], [4.969, 8.501, 6.893], [7.59, 0.715, 6.205], [4.904, 1.071, 11.811], [6.663, 6.355, 9.734], [8.616, 7.689, 7.438], [3.89, 6.577, 14.898], [0.415, 1.476, 12.477], [9.49, 8.669, 10.857], [2.608, 6.528, 8.568], [8.131, 4.233, 10.455], [9.007, 10.452, 5.988], [10.461, 0.757, 13.806], [1.662, 2.493, 12.693], [7.556, 0.597, 10.0], [5.228, 0.141, 13.089], [3.49, 7.952, 6.449], [2.591, 5.705, 14.605], [8.364, 7.641, 11.404], [8.454, 1.895, 9.623], [6.083, 8.651, 10.953], [8.546, 9.016, 5.236], [9.607, 2.392, 11.95], [6.987, 0.029, 8.588], [0.841, 7.789, 7.092], [8.214, 6.169, 5.466], [1.482, 3.083, 5.862], [4.102, 7.153, 10.575], [0.672, 6.742, 12.284], [6.249, 7.796, 6.155], [5.566, 3.624, 7.111], [2.596, 7.405, 9.94], [1.676, 5.39, 15.897], [2.05, 1.424, 9.233], [2.477, 4.132, 6.63], [10.492, 2.224, 7.805], [7.614, 9.515, 13.131], [3.678, 0.328, 11.018], [2.291, 9.059, 9.85], [4.315, 2.502, 12.352], [5.664, 2.043, 7.423], [4.088, 3.887, 6.482], [4.992, 8.235, 8.482], [2.222, 0.179, 10.309], [6.736, 4.058, 6.062], [0.239, 3.426, 9.954], [9.41, 3.754, 5.879], [3.593, 0.429, 22.75], [1.091, 9.951, 18.195], [2.18, 5.686, 23.235], [0.723, 1.376, 18.203], [4.257, 2.72, 20.022], [8.801, 2.187, 24.714], [8.803, 9.183, 24.716], [9.354, 3.807, 19.532], [1.065, 0.436, 22.949], [6.316, 3.938, 22.95], [0.743, 9.187, 24.762], [4.241, 9.396, 19.845], [10.097, 0.436, 24.342], [7.552, 1.036, 18.554], [7.546, 9.208, 21.238], [2.181, 9.186, 23.235], [1.329, 5.792, 21.033], [8.802, 5.688, 24.717], [3.424, 6.04, 18.285], [6.143, 2.067, 19.736], [2.88, 0.15, 18.995], [10.091, 9.234, 17.096], [2.173, 9.988, 16.422], [9.922, 5.857, 17.58], [0.695, 7.794, 20.665], [7.02, 10.031, 17.226], [8.844, 7.43, 22.757], [3.551, 9.184, 24.708], [8.845, 0.432, 22.759], [0.743, 2.187, 24.762], [2.518, 2.195, 19.158], [10.361, 9.774, 20.044], [0.398, 4.0, 20.775], [6.317, 0.438, 22.949], [3.592, 3.933, 22.752], [1.064, 3.936, 22.947], [4.845, 7.436, 24.336], [7.876, 9.09, 18.873], [7.433, 9.187, 23.242], [2.179, 2.187, 23.234], [7.683, 8.262, 16.461], [5.991, 2.186, 24.763], [7.121, 5.663, 21.17], [3.237, 1.699, 14.686], [9.364, 7.222, 19.973], [4.844, 0.435, 24.335], [10.097, 3.936, 24.341], [9.134, 7.672, 17.922], [1.484, 4.051, 18.972], [1.066, 7.435, 22.948], [6.318, 7.438, 22.951], [1.586, 5.758, 17.878], [4.845, 3.936, 24.336], [5.991, 5.686, 24.764], [6.386, 7.141, 13.128], [3.742, 0.666, 16.405], [8.339, 3.892, 16.56], [7.431, 2.187, 23.241], [3.55, 2.184, 24.705], [3.552, 5.687, 24.706], [0.744, 5.685, 24.761], [10.097, 7.435, 24.341], [7.59, 1.913, 21.055], [7.311, 7.388, 20.372], [3.594, 7.432, 22.75], [5.025, 9.661, 17.724], [2.403, 8.856, 20.97], [8.842, 3.934, 22.759], [7.432, 5.687, 23.243], [5.991, 9.188, 24.763], [8.516, 0.102, 20.303], [7.458, 6.371, 18.415], [6.562, 3.823, 18.762], [6.925, 0.593, 14.188], [4.519, 5.265, 20.543], [7.779, 4.88, 13.283], [5.301, 6.948, 16.976], [7.182, 2.26, 13.664], [5.474, 0.246, 20.265], [0.143, 8.355, 12.026], [8.218, 4.571, 18.238], [5.369, 7.73, 19.848], [3.962, 8.313, 13.088], [1.631, 6.618, 10.964], [10.216, 2.188, 16.06], [3.486, 2.278, 17.391], [8.187, 0.368, 15.61], [1.161, 7.695, 18.684], [9.88, 8.94, 14.636], [5.685, 0.411, 15.664], [1.508, 2.397, 21.008]]}, "structure_after_r2SCAN": {"cell_angstrom": [10.5, 10.5, 30.0], "elements": "O O O Si O O Si O O Si Si Si O O Si Si O Si O Si O Si Si Si O O Si O Si O O O Si Si O O Si O O Si O O Si O O O O O O O O O O Si O Si Si O O Si O O O O O O O O Si O O O O Hf Hf O O O O O O O O Hf Hf O O Hf O O O Hf O O O O Hf Hf O O O O Hf O Hf O O O Hf O Hf Hf O O O O O Hf Hf Hf O O O Hf Hf O O Hf O Hf O O O Hf O Hf O O O O Hf O Hf O O Nb Ba Ba Ba O O O Nb O Ba O Ba O O O Ba O O", "tags": "0110111100111100010000100000110111010111101111010000110011100111100010102121122122212112121111111122221112222122121112211221221112222211211222111111111111111111111", "positions_angstrom": [[9.99, 1.163, 5.433], [6.328, 1.171, 10.842], [3.113, 4.39, 13.766], [6.334, 0.602, 7.223], [10.147, 8.277, 9.417], [10.046, 5.735, 12.582], [9.274, 3.025, 10.474], [1.764, 6.805, 13.517], [8.33, 4.993, 7.926], [7.31, 4.896, 9.19], [1.179, 2.785, 8.806], [5.557, 7.561, 9.869], [8.706, 10.095, 10.608], [1.04, 0.422, 11.335], [10.016, 8.405, 7.814], [2.273, 7.023, 7.043], [2.165, 5.665, 6.145], [7.107, 8.329, 12.233], [5.89, 4.426, 8.509], [10.462, 2.546, 6.222], [2.137, 4.033, 8.215], [7.879, 7.685, 6.0], [3.144, 2.813, 13.352], [8.198, 4.75, 6.309], [9.816, 9.944, 7.313], [5.176, 10.099, 6.671], [4.969, 8.501, 6.893], [7.59, 0.715, 6.205], [4.938, 1.137, 11.723], [6.664, 6.366, 9.713], [8.616, 7.689, 7.438], [3.924, 6.666, 14.845], [0.516, 1.57, 12.437], [9.493, 8.671, 10.848], [2.608, 6.528, 8.568], [8.135, 4.249, 10.445], [9.007, 10.452, 5.988], [10.623, 0.928, 13.817], [1.736, 2.626, 12.532], [7.599, 0.624, 9.971], [5.258, 0.214, 13.0], [3.49, 7.952, 6.449], [2.653, 5.757, 14.54], [8.356, 7.674, 11.411], [8.488, 1.924, 9.584], [6.101, 8.685, 10.934], [8.546, 9.016, 5.236], [9.656, 2.386, 11.907], [6.987, 0.029, 8.588], [0.841, 7.789, 7.092], [8.214, 6.169, 5.466], [1.482, 3.083, 5.862], [4.114, 7.174, 10.579], [0.689, 6.754, 12.265], [6.249, 7.796, 6.155], [5.566, 3.624, 7.111], [2.613, 7.417, 9.939], [1.734, 5.428, 15.821], [2.038, 1.432, 9.203], [2.477, 4.132, 6.63], [10.492, 2.224, 7.805], [7.66, 9.64, 13.057], [3.744, 0.365, 10.906], [2.304, 9.072, 9.823], [4.351, 2.573, 12.218], [5.664, 2.043, 7.423], [4.088, 3.887, 6.482], [4.992, 8.235, 8.482], [2.26, 0.194, 10.281], [6.736, 4.058, 6.062], [0.232, 3.478, 9.921], [9.41, 3.754, 5.879], [3.71, 0.74, 22.57], [1.182, 10.192, 18.119], [2.298, 5.997, 23.055], [0.802, 1.622, 18.143], [4.361, 3.018, 19.81], [8.918, 2.498, 24.535], [8.92, 9.494, 24.536], [9.451, 4.098, 19.292], [1.183, 0.748, 22.77], [6.434, 4.249, 22.77], [0.861, 9.498, 24.582], [4.346, 9.664, 19.648], [10.214, 0.747, 24.162], [7.622, 1.318, 18.344], [7.628, 9.516, 21.068], [2.299, 9.497, 23.055], [1.378, 6.072, 20.846], [8.919, 5.999, 24.537], [3.433, 6.424, 18.154], [6.253, 2.363, 19.528], [3.065, 0.453, 18.682], [10.103, 9.669, 17.023], [2.218, 10.136, 16.299], [9.976, 6.161, 17.362], [0.739, 8.065, 20.559], [7.113, 10.258, 17.066], [8.962, 7.742, 22.578], [3.669, 9.495, 24.528], [8.962, 0.742, 22.579], [0.86, 2.498, 24.583], [2.617, 2.497, 18.972], [10.419, 10.03, 19.93], [0.454, 4.27, 20.632], [6.435, 0.75, 22.77], [3.709, 4.244, 22.572], [1.181, 4.247, 22.767], [4.962, 7.747, 24.157], [7.946, 9.365, 18.727], [7.55, 9.498, 23.063], [2.297, 2.498, 23.054], [7.81, 8.514, 16.306], [6.108, 2.497, 24.583], [7.214, 5.948, 20.998], [3.276, 1.756, 14.544], [9.44, 7.486, 19.848], [4.962, 0.746, 24.155], [10.214, 4.246, 24.161], [9.273, 7.991, 17.826], [1.571, 4.326, 18.824], [1.184, 7.746, 22.769], [6.435, 7.749, 22.772], [1.622, 6.014, 17.75], [4.962, 4.247, 24.156], [6.109, 5.997, 24.584], [6.393, 7.276, 13.179], [3.78, 0.833, 16.369], [8.364, 4.256, 16.296], [7.549, 2.498, 23.062], [3.667, 2.495, 24.525], [3.669, 5.998, 24.527], [0.862, 5.996, 24.582], [10.214, 7.746, 24.161], [7.685, 2.213, 20.857], [7.387, 7.683, 20.227], [3.711, 7.743, 22.57], [5.113, 9.816, 17.556], [2.477, 9.153, 20.703], [8.959, 4.246, 22.579], [7.549, 5.998, 23.064], [6.108, 9.499, 24.583], [8.59, 0.392, 20.13], [7.574, 6.677, 18.28], [6.65, 4.14, 18.558], [6.942, 0.768, 14.069], [4.622, 5.538, 20.371], [7.831, 5.0, 13.53], [5.407, 7.135, 16.864], [7.155, 2.42, 13.484], [5.573, 0.534, 20.046], [0.149, 8.367, 12.002], [8.307, 4.888, 18.025], [5.453, 7.999, 19.692], [3.956, 8.435, 13.106], [1.626, 6.635, 10.931], [10.298, 2.403, 16.013], [3.486, 2.57, 17.161], [8.234, 0.619, 15.449], [1.098, 7.973, 18.504], [9.96, 9.163, 14.59], [5.723, 0.617, 15.552], [1.599, 2.696, 20.838]]}, "run_times": ["melt and quench of 2 cells with the learned potential PET-MAD, 64 runs (163 atoms): 2,901 to 10,385 s each on 4 vCPUs (AMD EPYC, Intel Xeon).", "r²SCAN relaxation, 127 runs (163 atoms): 127 to 1,508 s each on 16 vCPUs (AMD EPYC, Intel Xeon).", "HSE06 single point, 4 runs (163 atoms): 476 to 915 s each on 16 vCPUs (AMD EPYC, Intel Xeon)."]}